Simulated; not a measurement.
{"formula": "PtCuZn2", "space_group": "Pmmn", "property": "electric field gradients and quadrupole couplings", "method": {"name": "r²SCAN", "program": "dft", "known_error": "These runs use's own PAW data, which differ from the ground state's."}, "notes": ["The gradients are for atoms at rest. Vzz is the tensor's principal value of largest size. A coupling is the size of eQVzz/h, for the isotope's tabulated quadrupole moment Q (Stone, IAEA, INDC(NDS)-0833, 2021).", "Spin–orbit coupling is left out, which can move the gradients at and beside Pt. In our tests it moved some heavy elements' by next to nothing, and Bi's in Bi₂Se₃ by over half.", "We haven't compared a gradient at Pt with measurement, so the known error doesn't cover it."], "caution": "Some of these results are doubtful; see the notes after them.", "values": {"sites": {"Pt": {"Vzz_1e21_V_per_m2": -2.07, "asymmetry": 0.49, "Vzz_axis": "along b (towards a neighbouring Cu)"}, "Cu": {"Vzz_1e21_V_per_m2": -2.03, "asymmetry": 0.93, "isotope": "63Cu", "quadrupole_coupling_size_MHz": 10.8, "highest_NQR_line_MHz": 6.13}, "Zn": {"Vzz_1e21_V_per_m2": 1.94, "asymmetry": 0.48, "isotope": "67Zn", "quadrupole_coupling_size_MHz": 5.73, "highest_NQR_line_MHz": 1.65}}}, "structure": {"origin_choice": 2, "cell": {"a": 4.358, "b": 5.419, "c": 4.548}, "sites": [["Pt", "2a", 0.25, 0.25, 0.1899], ["Cu", "2b", 0.25, 0.75, 0.1774], ["Zn", "4e", 0.25, 0.0015, 0.6877]], "relaxed_in": "r²SCAN", "starting_structure": "a calculated one from the Open Quantum Materials Database"}, "ground_state": {"method": "r²SCAN", "program": "dft", "energy_above_hull_meV_per_atom": 0, "magnetic_order": "none"}, "notes_on_the_results": {"notes": ["At Pt, a coarser mesh of k-points changes the gradient by 8%.", "By Löwdin's projections in the DFT code, Pt's d orbitals hold 9.36 electrons, and dxy + dx²−y² − (dxz + dyz)/2 − dz² is +0.01, with z along the axis of Vzz. These counts move charge from anions to cations, so they compare only between sites with like neighbours, and to about 0.03 electron. A positive imbalance makes Vzz more positive, but uneven p orbitals, which aren't counted, often outweigh it.", "The gradient at Pt is what is left of large parts that cancel.", "At Cu and Zn, a coarser mesh of k-points may change the gradient by up to a quarter, or by 0.04 × 10²¹ V/m² where it is small.", "Where the asymmetry is near 1, Vzz's sign and axis say little."]}, "run_times": {"this_property": ["r²SCAN single point with electric field gradients (8 atoms, 3,640 k-points): 2.5 min on 4 vCPUs (Intel Xeon).", "r²SCAN single point with electric field gradients on a coarser k-mesh as a check (8 atoms, 1,760 k-points): 25 s on 4 vCPUs (Intel Xeon).", "r²SCAN single point (8 atoms, 864 k-points): 44 s on 4 vCPUs (AMD EPYC).", "Together these used 15 vCPU-minutes."]}}